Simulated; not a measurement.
{"step": "TaBr5* → TaBr4* + Br*", "covered_by": "I*, 10 in the cell, or 6.5 a nm²", "face": "TaSi₂(10-12)", "about": "Part of a network of reactions for the thermal atomic layer deposition of TaSi2 on itself. The slab was cut from the crystal at rev-vdW-DF2's lattice (a = 4.800, c = 6.586 Å), and is 7.6 Å thick, with its lowest 52% of atoms held and Si outermost. In rev-vdW-DF2 it had the lowest surface energy of 24 endings of 6 low-index faces that aren't polar, each in its smallest cell, at chemical potentials midway between those of the film's equilibria with its two neighbouring solids. In rev-vdW-DF2's tests of this slab with Cl, CO and an adatom, a finer k-mesh than the energies' moved an energy of adsorption by up to 0.009 eV (0.6%), a wider cell (where the site was the same) by 0.01 eV (0.7%), and more held layers by 0.06 eV (3.8%), where the percentages are of those energies' mean size.", "method": "Plane-wave PAW DFT in our DFT code. rev-vdW-DF2 made the structures and vibrations, from starts that learned potentials proposed, and r²SCAN+rVV10, optB88-vdW and RPBE are single points on those structures. optB88-vdW is close kin to rev-vdW-DF2, so their agreement shows little. RPBE has no dispersion, so it binds large fragments too weakly, to the slab and to each other. A star marks what is adsorbed. Energies are electronic, with no zero-point energy unless they say so. PET-MAD ran with D3 dispersion. The slab is Ta27Si60, with its lowest 45 atoms held, in a cell of 1.53 nm² by 30 Å, with a dipole correction. Its k-mesh is 2×2 shifted for structures and 3×3 shifted for energies, which are extrapolated from a Gaussian smearing of 0.2 eV. Each energy had a search for lower electronic states. rev-vdW-DF2's also tested for a magnet, and the other methods have spin only where it found one. In a bond or a structure the slab's atoms are marked (s) and the layer's (l), and z is from the slab's highest atom under the layer alone. Atoms count as bonded within 1.22 times the sum of their covalent radii plus 0.1 Å, and hollows of different stacking aren't told apart. Wavenumbers are with the slab held still, so by the reduced mass the stretch of a bond to one of its atoms is too low, by up to about half where that atom is much the lighter. The layer is held still too, so the stretch of a heavy atom's bond to one of its light atoms can be several times too low. The layer's copies are spectators, and whatever the equation names is added to them. Every structure has that same count, which stay whole on the slab but are arranged anew, and its energy is taken against the layer alone, as its own search arranged it, which needn't be the lowest way. What is added can squeeze the spectators into the rest of a small cell, which can cost more than on a wide face at this coverage. Only a metal atom that is added, bare or in a complex, may bond to spectators, and not if one of its ligands is their like. Any other bond to one counts as another species, and so as another step. Whether such a layer would form, or last at a process's temperature, isn't tested here. Each reactant and product is at its lowest found, in a cell of its own with the whole layer. But TaBr5* was sought by landing the free molecule, so a lower form may lie behind a barrier. A path may pass through such a form, and the values still count from the given one.", "the_layer_alone_in_rev-vdW-DF2": {"copies_by_their_bonds": {"I to 1 Si and 1 Ta": 5, "I to 1 Si": 4, "I to 1 Ta": 1}, "it_rebuilds_the_face": "It moves atoms of the slab by up to about 0.8 Å."}, "search": "The learned potential PET-MAD began 36 scans and 80 guesses with the bonds half made, tried tops in 144 further arrangements of the spectators, and refined the lowest. A further search put DFT's top on the clean face among the spectators. DFT tried only the lowest few paths, and a lower one may exist. Moves between sites, of the spectators too, are taken to be faster than the step.", "known_errors": ["Against 15 barriers of small molecules on Ru, Rh, Ir and NiAl, derived from measurements (three are those of functionals that match molecular beams, one of them RPBE), the mean absolute error was 0.41 eV (46% of the mean size) in rev-vdW-DF2, 0.50 (55%) in r²SCAN+rVV10, 0.35 (39%) in optB88-vdW and 0.16 (18%) in RPBE. On average rev-vdW-DF2 put the 7 from the gas 0.56 eV (77%) too low, the 5 splittings on the surface 0.29 eV (31%) too low and the 3 recombinations 0.28 eV (22%) too high. In rev-vdW-DF2, 29 differences between them of over 0.2 eV (0.87 on average) were 58% off, and 86% had the right sign. So rev-vdW-DF2 missed our pass mark (0.2 eV and 25%, with differences under 50% off and 85% right in sign). RPBE met it. Trends between faces are barely tested. No measured case had a halogen, a precursor or a large ligand, or was on Mo or a silicide.", "In all 26 whole reactions that were checked against tabulated enthalpies (of metal halides, carbonyls and RuO₄), all four methods put the way from the gaseous precursor to the film too far uphill, by a mean 1.6 to 1.9 eV a molecule (47% to 57% of the mean size). Their spread doesn't show this error, and how it's shared among the steps is unknown.", "That check is of clean faces. Among spectators only two values were checked, water's binding among O on Ru and CO's barrier to burning among O on Rh (with 0.44 of a layer, against the measured 0.5), and the mean absolute error was 0.18 eV (20% of the mean size) in rev-vdW-DF2, 0.33 (37%) in r²SCAN+rVV10, 0.18 (21%) in optB88-vdW and 0.27 (30%) in RPBE. These are too few for a pass.", "A lower arrangement may exist. A fragment that is no step's reactant has seldom had such a start.", "Of 161 random states and tops on covered faces, a search twice as long from another seed found one lower by over 0.1 eV for 29 (18%), by 1.12 eV at most, and only a higher one for 25. It found one for 1 of the 2 that had none.", "In 14 random cases with no spin in the narrower cells, VASP's r²SCAN+rVV10 gave the saddles' heights over their two ends within 0.008 eV of this program's on average (1.0% of their mean size), and 0.04 eV at worst."], "outcome": "On the lowest proposed path DFT couldn't converge this step's saddle, so the barrier is only an estimate, which may be too high or too low. The top is no stationary point: DFT relaxed it with its reacting coordinates held where PET-MAD's path was highest, and with springs on any other bond within the adsorbate that was about to part. ", "top_above_the_reactants_eV": {"clean": {"rev-vdW-DF2": 0.18, "r²SCAN+rVV10": 0.21, "optB88-vdW": 0.13, "RPBE": 0.32}}, "top_above_the_free_molecule_eV": {"clean": {"rev-vdW-DF2": -1.98, "r²SCAN+rVV10": -2.01, "optB88-vdW": -1.86, "RPBE": -0.01}}, "in_rev-vdW-DF2": {"apart": {"TaBr5*": "it lies clear of the slab"}, "at_the_top": {"bonds_to_the_slab_Å": {"Br6–Si(s)": [2.33]}, "own_bonds_Å": {"Ta1–Br2": 2.41, "Ta1–Br3": 2.4, "Ta1–Br4": 2.4, "Ta1–Br5": 2.41}, "bader_charge_e": -0.45, "bader_charges_e": {"Ta1": 1.88, "Br2": -0.43, "Br3": -0.43, "Br4": -0.42, "Br5": -0.44, "Br6": -0.62}, "work_function_eV": {"the_layer_alone": 4.92, "with_it": 4.41}, "moment_of_the_cell_μB": 0.79, "wavenumbers_cm-1": "7i 12 13 21 24 26 49 56 63 69 69 74 76 165 229 276 276 283", "to_the_nearest_spectators_Å": ["Br6–I(l) 3.73", "Br3–I(l) 3.76", "Br5–I(l) 3.84"]}}, "notes": ["TaBr5* is bound differently on the clean face (Ta to 4 Si and 2 Ta; Br to 1 Si (×2); Br to 1 Ta (×2)), so the two faces' values are of unlike states.", "The two faces' tops are bound in unlike ways, so their difference includes a change of path.", "In RPBE the reactant lies above the free molecule at this structure, so barriers and rates from that state mean little there."], "doubts": ["Some of these results are doubtful; see the notes after them."], "notes_on_the_results": {"doubts": ["TaBr5*, with the layer, moves an atom of the slab by about 0.9 Å, so it doesn't simply lie on the face as that was cut.", "In rev-vdW-DF2 1 of 6 starts of TaBr5* didn't stay as they were. The lowest of those bonded to a spectator, or changed or pushed off one, 0.01 eV above the given state.", "In rev-vdW-DF2 1 of 4 starts of TaBr5* on the clean face didn't stay as they were. The lowest of those became TaBr4* + Br*, 0.38 eV above the given state, which may be short-lived.", "The top, with the layer, moves an atom of the slab by about 1.1 Å, so it doesn't simply lie on the face as that was cut."]}, "run_times": ["a search for a fragment's layers with the learned potential PET-MAD (103 atoms): 1,424 s on 16 vCPUs (AMD EPYC).", "anneals by molecular dynamics, and relaxations with a learned potential, and not DFT (97 atoms): 120 s on one shared H100.", "relaxations with a learned potential, and not DFT (97 atoms): 1 s on one shared H100.", "rev-vdW-DF2 relaxation of a slab in our DFT code, 5 runs (97 atoms): 125 to 267 s each on 16 vCPUs (AMD EPYC, Intel Xeon).", "rev-vdW-DF2 single point on a slab in our DFT code, with a search for lower electronic states, 3 runs (97 atoms): 55 to 667 s each on 16 vCPUs (AMD EPYC, Intel Xeon).", "a search for a fragment's poses with the learned potential PET-MAD (93 atoms): 1,384 s on 16 vCPUs (AMD EPYC).", "a search for a step's saddles with the learned potential PET-MAD, 3 runs (93 to 103 atoms): 322 to 3,999 s each on 16 vCPUs (AMD EPYC, Intel Xeon).", "a search for a fragment's poses among spectators with the learned potential PET-MAD (103 atoms): 622 s on 16 vCPUs (AMD EPYC).", "rev-vdW-DF2 search for a saddle and its ends in our DFT code, with the learned potential PET-MAD choosing the steps (103 atoms): 11,206 s on 16 vCPUs (Intel Xeon).", "r²SCAN+rVV10 single point on a slab in our DFT code, with a search for lower electronic states (97 atoms): 277 s on 16 vCPUs (AMD EPYC).", "optB88-vdW single point on a slab in our DFT code, with a search for lower electronic states (97 atoms): 95 s on 16 vCPUs (AMD EPYC).", "RPBE single point on a slab in our DFT code, with a search for lower electronic states (97 atoms): 64 s on 16 vCPUs (AMD EPYC).", "rev-vdW-DF2 single point on a slab in our DFT code, with a search for lower electronic states (103 atoms): 635 s on 32 vCPUs (Intel Xeon).", "r²SCAN+rVV10 single point on a slab in our DFT code, with a search for lower electronic states (103 atoms): 853 s on 32 vCPUs (AMD EPYC).", "optB88-vdW single point on a slab in our DFT code, with a search for lower electronic states (103 atoms): 620 s on 32 vCPUs (Intel Xeon).", "RPBE single point on a slab in our DFT code, with a search for lower electronic states (103 atoms): 260 s on 32 vCPUs (Intel Xeon).", "rev-vdW-DF2 force constants of an adsorbate by finite differences in our DFT code (103 atoms): 3,809 s on 16 vCPUs (Intel Xeon)."]}